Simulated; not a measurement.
{"formula": "NdPO4", "space_group": "P2_1/c", "property": "relaxed structure and ground state", "method": {"name": "BLYP", "program": "our DFT code", "in_general": "The crystal is relaxed with density functional theory in our DFT code, a plane-wave PAW code, using BLYP, a GGA functional, with spin. DFT starts from a learned potential's guess (PET-MAD or PET-OMat) where that lies near the starting structure, and from the starting structure too where the guess goes far. A few collinear magnetic orders are tried wherever a moment survives, and the relaxation keeps the starting symmetry unless such an order lowers it. All this is at 0 K, for perfectly ordered crystals, without zero-point energy, spin–orbit coupling, a Hubbard U or long-range dispersion forces.", "caveats": ["Holding 4f in the core can leave false steps in formation energy against La and Lu, which keep it in the valence. We haven't measured them in BLYP. A frozen 4f shell overstates the lanthanides' contraction. In our r²SCAN tests against measured cells, insulators' volumes were typically 2% too large with Pr or Nd and 1 to 2% too small with Dy to Tm, against 0.5% too large with Y, La or Lu.", "Our PAW files hold the 4f electrons of Nd in the core, as those of a trivalent ion, so its 4f moments and levels are left out unless a method treats that shell by name."]}, "notes": ["Nd is calculated as trivalent, with its 4f electrons held in the core, so their moment and levels are left out. Its PAW file is pslibrary's, regenerated by Quantum ESPRESSO 7.5's atomic code with an added f projector that was set by agreement with VASP.", "Holding 4f in the core can leave false steps in formation energy against La and Lu, which keep it in the valence. We haven't measured them in BLYP. A frozen 4f shell overstates the lanthanides' contraction. In our r²SCAN tests against measured cells, insulators' volumes were typically 2% too large with Pr or Nd and 1 to 2% too small with Dy to Tm, against 0.5% too large with Y, La or Lu."], "values": {"volume_Å3_per_atom": 13.03, "density_g_per_cm3": 5.08, "formation_energy_eV_per_atom": -3.004, "band_gap_eV": 5.58, "least_direct_gap_eV": 5.61, "magnetic_order_without_4f_moments": "none"}, "structure": {"cell": {"a": 6.536, "b": 7.115, "c": 8.283, "beta": 125.71}, "sites": [["Nd", "4e", 0.1906, 0.1557, 0.2855], ["P", "4e", 0.3072, 0.6592, 0.1978], ["O", "4e", 0.1189, 0.6708, 0.6186], ["O", "4e", 0.1858, 0.5045, 0.2493], ["O", "4e", 0.3397, 0.5986, 0.0332], ["O", "4e", 0.4197, 0.2087, 0.1254]], "relaxed_in": "BLYP", "starting_structure": "a measured one from the Crystallography Open Database", "before_relaxation": {"space_group": "P2_1/c", "cell": {"a": 6.405, "b": 6.95, "c": 8.123, "beta": 126.33}, "sites": [["Nd", "4e", 0.1823, 0.1581, 0.2818], ["P", "4e", 0.309, 0.6626, 0.1963], ["O", "4e", 0.1172, 0.6669, 0.6185], ["O", "4e", 0.1928, 0.5046, 0.2498], ["O", "4e", 0.3326, 0.604, 0.0253], ["O", "4e", 0.4122, 0.2153, 0.1249]]}}, "measured": ["Measured at an unlisted temperature: a = 6.405 Å, b = 6.950 Å, c = 8.123 Å and β = 126.33° (Ni et al., American Mineralogist 80, 21, 1995; COD 9001650). The relaxed volume is 7.4% larger. In the measured cell, the relaxed fractional coordinates put every atom within 0.07 Å of its measured place."], "notes_on_the_results": {"notes": ["Relaxed NdPO₄: space group P2_1/c, 24 atoms in the primitive cell, 13.03 Å³ per atom, 5.08 g/cm³", "Neighbours: Nd has 9 O at 2.47 to 2.85 Å [1 more O at 3.37 Å]. P has 4 O (1 at 1.55, 2 at 1.56 and 1 at 1.57 Å). O1 has 1 P at 1.57 Å and 3 Nd (1 at 2.60, 1 at 2.72 and 1 at 2.85 Å). O2 has 1 P at 1.56 Å and 2 Nd at 2.50 and 2.54 Å. O3 has 1 P at 1.56 Å and 2 Nd at 2.47 and 2.54 Å. O4 has 1 P at 1.55 Å and 2 Nd at 2.49 and 2.54 Å.", "Formation energy: −3.004 eV per atom, from double hcp Nd (space group P6_3/mmc), black P (space group Cmce; measured enthalpies start from red P or else from white P, which lies higher) and O₂ molecules.", "Magnetism: no moments survive from a start with parallel spins. Nd's 4f moment is left out, since its 4f electrons are held in the core.", "Band gap (BLYP): 5.58 eV, indirect, from the zone-boundary point k = (0.5, 0, 0) to Γ. The least direct gap is 5.61 eV, at Γ. Here k is in the reciprocal axes of the conventional cell."]}, "run_times": {"this_calculation": ["The learned potential PET-OMat, first guess at the structure, which DFT may not use (24 atoms): 10 s on 4 vCPUs (Intel Xeon).", "Our DFT code, BLYP single point, 2 runs (24 atoms): 21 s (36 k-points, spin-polarised) and 28 s (126 k-points) on 4 vCPUs (AMD EPYC).", "Our DFT code, BLYP relaxation (24 atoms, 36 k-points, 9 steps): 19 s on 16 vCPUs (AMD EPYC).", "Our DFT code, BLYP single point with band energies (24 atoms, 36 k-points, bands at 89 k-points): 17 s on 16 vCPUs (Intel Xeon).", "Our DFT code, BLYP single point with band energies (24 atoms, 36 k-points, bands at 21 k-points): 13 s on 4 vCPUs (AMD EPYC).", "Together these used 14 vCPU-minutes."]}}